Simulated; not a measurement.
{"material": "amorphous SiO₂/largely crystalline HfO₂ with an oxide layer of 75% Al and 25% W", "family": "dipole layers between amorphous silica and largely crystalline hafnia", "design": {"dopant": "W", "codopant": "Al", "share": 75}, "added_cations_1e14_per_cm2": {"Al": 5.44, "W": 1.81}, "method": "Learned potentials made this structure. NEP89 quenched the two films, and PET-MAD relaxed them, and then, with every mass set to 25 u, melted the middle of the stack at 5000 K, held it at 3200 K for 4.5 ps, cooled it to 1400 K in 9 ps and then to 100 K, and relaxed it. r²SCAN at 500 eV (PAW, Γ point, dipole correction) then relaxed it for up to 12 steps, towards 0.12 eV/Å. Atoms tagged 0 stayed where the potentials put them, and those tagged 2 moved as one body. The undoped stacks' and crystalline oxides' values were calculated beforehand in the DFT code, with the same PAW files. A threshold shift is the vacuum step of a blank, which is the same stack with a layer of HfO₂, less this stack's.", "check_against_measurements": "This method missed its check: for six elements, differences between mean shifts were 0.32 V off, where 0.25 was allowed and predicting no change gives 0.44. That supports a large change's direction, and not its size. The other quantities are unchecked. Measured with Al alone, in other stacks: +40 mV for each 10¹⁴/cm² (Suarez-Segovia et al., IEEE Electron Device Letters), and +0.12 V for 0.56 nm of its oxide (Zheng et al., IEEE Transactions on Electron Devices, 2022). No measured shift was compared for W.", "limits": "There is no silicon channel, gate metal or fixed charge, and the layer was put at the interface by hand. The potentials have no explicit long-range electrostatics. PET-MAD's energies favour large dipoles more than r²SCAN's do, so it probably exaggerates differences between layers. The slab's free faces can set its gap. The melt's height is fixed by an assumed volume for each oxide, which the added thickness mostly repeats.", "note": "This is one small glass. Its step scatters from glass to glass by 0.6 to 1.2 V, depending on the layer, so only the mean of many is a prediction. A state's shares are as the DFT code divides it among the atoms, and another division would give other shares.", "zero_of_the_shifts": "The blank only adds HfO₂ to HfO₂, which should shift nothing, yet its vacuum step lies 0.26 ± 0.05 V from that of the stack with no layer, for an unknown cause. So the zero of these shifts is unsure by about that much, and those from the blank were mostly more negative than the measured ones.", "threshold_shift_of_all_cells_V": {"mean": 0.065, "standard_error": 0.077, "cells": 125, "mean_from_the_stack_with_no_layer": 0.329}, "r2SCAN": {"vacuum_step_hafnia_less_silica_eV": -1.373, "slab_gap_eV": 3.222, "highest_filled_state_shares": {"O": 0.95, "Si": 0.0, "Hf": 0.05, "Al": 0.0, "W": 0.0}, "lowest_empty_state_shares": {"O": 0.4, "Si": 0.01, "Hf": 0.08, "Al": 0.0, "W": 0.51}, "threshold_shift_V": -0.571, "largest_force_left_eV_per_angstrom": 0.065, "dopants": {"Al": {"effective_coordination_number": 4.02, "oxygen_bond_angstrom": 1.792, "share_of_its_oxygens_on_Si": 0.43, "share_of_its_oxygens_on_Hf": 0.57}, "W": {"effective_coordination_number": 4.29, "oxygen_bond_angstrom": 1.81, "share_of_its_oxygens_on_Si": 0.22, "share_of_its_oxygens_on_Hf": 0.56}}, "Si_O_Si_bridges": 41, "oxygens_on_one_Si": 14, "O_O_bonds": 0}, "structure_from_the_learned_potentials": {"cell_angstrom": [10.5, 10.5, 29.0], "elements": "O O O O O Si Si O Si Si Si Si O O O O O O Si O O O Si O Si Si O Si Si O O O O O O Si O O O O Si O O O O Si Si Si O O O Si Si Si O O O O O O O Si O O O Si O O Si Si O O Hf Hf O Hf Hf O Hf O O O O O Hf O O O O Hf O O Hf Hf Hf Hf Hf O Hf O O Hf Hf O O O O O O O O Hf O O Hf O Hf O O O O O Hf O O Hf O O O O O Hf O O O O Hf O Hf O O O Hf O Al O Al O Al Al O Al O O O O O W O O O O W Al O O O", "tags": "11100010101011010011110001001100010111001110101101010011110111000111000021212112221112111112212111112221211122222222222121111112212221112112122211111111111111111111111", "positions_angstrom": [[7.464, 0.508, 9.878], [1.14, 7.882, 9.775], [3.623, 10.029, 18.2], [3.056, 2.138, 5.292], [9.836, 2.84, 7.584], [6.588, 8.017, 8.541], [7.689, 3.497, 12.065], [6.633, 6.939, 7.337], [1.827, 6.544, 9.229], [5.746, 5.693, 6.849], [2.279, 3.336, 13.065], [9.728, 3.36, 6.03], [9.747, 9.571, 10.351], [3.013, 2.039, 13.729], [7.892, 8.933, 8.386], [1.901, 10.247, 10.797], [4.562, 0.267, 6.459], [6.863, 2.815, 7.524], [6.413, 6.089, 11.077], [1.272, 4.002, 14.16], [4.98, 3.083, 15.148], [6.659, 7.247, 9.973], [1.737, 2.535, 6.125], [1.404, 1.349, 7.201], [3.181, 6.99, 6.704], [0.085, 2.223, 11.372], [0.522, 5.616, 8.533], [4.098, 9.515, 7.325], [10.014, 0.706, 13.953], [1.458, 3.017, 11.721], [2.936, 9.624, 8.477], [5.341, 8.984, 8.215], [10.031, 4.957, 6.155], [0.132, 1.008, 12.49], [1.696, 6.51, 6.303], [0.764, 9.097, 10.803], [2.35, 5.588, 10.419], [3.198, 7.147, 12.352], [3.284, 7.019, 8.339], [5.412, 4.876, 8.21], [4.398, 1.649, 14.524], [0.244, 1.808, 9.79], [9.005, 7.895, 13.377], [1.871, 3.975, 6.894], [3.345, 4.49, 12.663], [6.883, 3.196, 5.93], [2.025, 7.836, 13.272], [1.389, 5.382, 14.99], [3.531, 8.483, 6.203], [2.85, 5.52, 15.745], [0.426, 2.668, 5.169], [3.426, 5.724, 11.618], [5.512, 3.273, 8.324], [0.095, 1.511, 8.157], [9.263, 3.122, 11.728], [7.654, 4.587, 18.363], [1.205, 6.635, 14.003], [7.369, 4.789, 11.061], [6.562, 4.777, 5.8], [4.894, 0.361, 10.599], [5.422, 0.908, 13.552], [8.651, 10.087, 9.229], [9.449, 0.382, 8.059], [4.343, 6.039, 6.124], [8.344, 2.953, 5.322], [6.201, 1.331, 10.519], [5.586, 2.644, 9.763], [4.884, 5.653, 10.975], [0.892, 5.282, 6.995], [4.426, 1.811, 6.082], [4.299, 2.592, 7.506], [5.72, 2.302, 5.234], [7.317, 1.779, 23.401], [0.26, 2.882, 19.721], [2.064, 0.635, 23.82], [0.337, 8.095, 19.751], [3.816, 1.786, 23.4], [5.491, 9.552, 20.243], [8.635, 2.063, 16.664], [2.061, 5.889, 23.828], [0.314, 3.039, 21.821], [9.064, 8.329, 23.769], [4.651, 2.071, 18.488], [10.422, 6.543, 18.48], [3.621, 3.257, 19.619], [5.569, 0.635, 23.823], [5.426, 7.076, 19.619], [3.745, 7.638, 17.424], [1.896, 4.209, 20.165], [7.67, 3.074, 19.766], [9.171, 1.755, 19.961], [0.311, 5.564, 22.013], [3.812, 7.039, 23.398], [3.131, 9.25, 16.24], [9.064, 9.696, 22.291], [5.858, 5.526, 18.409], [7.087, 8.476, 19.469], [5.599, 4.155, 20.043], [8.888, 5.852, 17.149], [6.542, 9.582, 17.928], [9.062, 5.887, 23.831], [0.313, 1.782, 23.401], [5.565, 9.7, 22.295], [6.906, 1.185, 15.834], [5.564, 5.891, 23.827], [2.232, 7.099, 19.49], [8.193, 3.891, 16.039], [3.717, 4.825, 18.162], [7.316, 0.314, 22.003], [5.563, 3.077, 23.775], [9.065, 3.074, 23.783], [2.063, 9.703, 22.291], [2.061, 8.33, 23.764], [0.313, 8.29, 21.811], [7.314, 7.036, 23.4], [0.313, 0.317, 22.005], [9.064, 4.446, 22.308], [7.323, 3.037, 21.822], [5.56, 8.331, 23.77], [9.167, 0.063, 16.866], [3.815, 8.291, 21.812], [10.349, 1.822, 15.135], [2.055, 6.357, 17.63], [0.39, 5.46, 16.275], [1.622, 0.301, 16.722], [5.666, 0.742, 17.454], [5.588, 4.99, 16.419], [7.319, 8.286, 21.813], [3.813, 5.563, 22.015], [0.46, 9.554, 18.379], [3.817, 0.317, 22.007], [5.564, 4.451, 22.305], [2.066, 3.076, 23.775], [1.45, 8.097, 16.574], [9.25, 4.279, 20.225], [7.278, 1.903, 18.16], [0.312, 7.038, 23.397], [7.447, 6.966, 18.091], [3.872, 8.422, 19.553], [9.063, 0.63, 23.821], [8.989, 8.91, 20.069], [7.316, 5.563, 22.014], [2.061, 4.45, 22.304], [3.816, 3.039, 21.818], [1.973, 0.132, 18.696], [9.332, 7.906, 16.452], [6.859, 0.31, 14.306], [6.703, 9.029, 14.544], [1.181, 2.06, 16.393], [6.629, 4.131, 15.178], [7.227, 3.978, 13.53], [3.909, 4.143, 16.36], [10.434, 2.635, 17.612], [2.606, 2.973, 16.489], [0.084, 9.818, 14.698], [2.814, 8.785, 14.325], [2.064, 9.533, 20.189], [7.487, 7.496, 13.992], [7.708, 6.263, 15.291], [0.908, 8.507, 12.308], [8.448, 0.598, 13.754], [6.558, 6.815, 12.567], [10.371, 9.321, 16.491], [3.384, 10.311, 9.99], [6.866, 2.128, 11.758], [4.26, 0.536, 15.79], [1.993, 1.755, 19.364]]}, "structure_after_r2SCAN": {"cell_angstrom": [10.5, 10.5, 29.0], "elements": "O O O O O Si Si O Si Si Si Si O O O O O O Si O O O Si O Si Si O Si Si O O O O O O Si O O O O Si O O O O Si Si Si O O O Si Si Si O O O O O O O Si O O O Si O O Si Si O O Hf Hf O Hf Hf O Hf O O O O O Hf O O O O Hf O O Hf Hf Hf Hf Hf O Hf O O Hf Hf O O O O O O O O Hf O O Hf O Hf O O O O O Hf O O Hf O O O O O Hf O O O O Hf O Hf O O O Hf O Al O Al O Al Al O Al O O O O O W O O O O W Al O O O", "tags": "11100010101011010011110001001100010111001110101101010011110111000111000021212112221112111112212111112221211122222222222121111112212221112112122211111111111111111111111", "positions_angstrom": [[7.448, 0.516, 9.869], [1.126, 7.9, 9.725], [3.343, 9.992, 18.138], [3.056, 2.138, 5.292], [9.836, 2.84, 7.584], [6.588, 8.017, 8.541], [7.594, 3.493, 12.044], [6.633, 6.939, 7.337], [1.813, 6.55, 9.215], [5.746, 5.693, 6.849], [2.149, 3.332, 13.025], [9.728, 3.36, 6.03], [9.711, 9.568, 10.337], [2.843, 2.013, 13.677], [7.892, 8.933, 8.386], [1.865, 10.242, 10.783], [4.562, 0.267, 6.459], [6.863, 2.815, 7.524], [6.321, 6.066, 11.043], [1.098, 3.977, 14.088], [4.796, 3.044, 15.094], [6.612, 7.233, 9.964], [1.737, 2.535, 6.125], [1.404, 1.349, 7.201], [3.181, 6.99, 6.704], [-0.011, 2.229, 11.344], [0.522, 5.616, 8.533], [4.098, 9.515, 7.325], [9.847, 0.683, 13.872], [1.356, 3.029, 11.669], [2.936, 9.624, 8.477], [5.341, 8.984, 8.215], [10.031, 4.957, 6.155], [0.017, 1.001, 12.438], [1.696, 6.51, 6.303], [0.726, 9.093, 10.765], [2.286, 5.576, 10.405], [3.115, 7.113, 12.344], [3.284, 7.019, 8.339], [5.412, 4.876, 8.21], [4.226, 1.61, 14.46], [0.199, 1.803, 9.779], [8.878, 7.825, 13.352], [1.871, 3.975, 6.894], [3.248, 4.467, 12.66], [6.883, 3.196, 5.93], [1.907, 7.791, 13.227], [1.181, 5.356, 14.922], [3.531, 8.483, 6.203], [2.632, 5.496, 15.683], [0.426, 2.668, 5.169], [3.35, 5.695, 11.608], [5.512, 3.273, 8.324], [0.095, 1.511, 8.157], [9.17, 3.128, 11.705], [7.36, 4.59, 18.279], [1.045, 6.601, 13.921], [7.285, 4.774, 11.026], [6.562, 4.777, 5.8], [4.875, 0.333, 10.575], [5.24, 0.868, 13.48], [8.634, 10.099, 9.218], [9.449, 0.382, 8.059], [4.343, 6.039, 6.124], [8.344, 2.953, 5.322], [6.168, 1.316, 10.504], [5.561, 2.635, 9.758], [4.798, 5.617, 10.937], [0.892, 5.282, 6.995], [4.426, 1.811, 6.082], [4.299, 2.592, 7.506], [5.72, 2.302, 5.234], [7.02, 1.775, 23.307], [-0.024, 2.857, 19.637], [1.767, 0.632, 23.726], [0.054, 8.088, 19.664], [3.519, 1.782, 23.306], [5.21, 9.562, 20.147], [8.427, 2.052, 16.58], [1.764, 5.885, 23.734], [0.016, 3.035, 21.728], [8.767, 8.325, 23.676], [4.419, 2.025, 18.463], [10.151, 6.531, 18.394], [3.339, 3.231, 19.53], [5.271, 0.631, 23.73], [5.17, 7.081, 19.558], [3.531, 7.585, 17.373], [1.605, 4.2, 20.055], [7.371, 3.079, 19.677], [8.874, 1.75, 19.856], [0.014, 5.56, 21.92], [3.514, 7.035, 23.304], [2.94, 9.2, 16.2], [8.767, 9.693, 22.198], [5.581, 5.544, 18.33], [6.809, 8.477, 19.379], [5.307, 4.164, 19.961], [8.633, 5.847, 17.083], [6.273, 9.58, 17.828], [8.764, 5.883, 23.737], [0.016, 1.778, 23.307], [5.268, 9.696, 22.201], [6.723, 1.18, 15.722], [5.266, 5.887, 23.734], [1.949, 7.095, 19.406], [7.992, 3.886, 15.987], [3.461, 4.8, 18.081], [7.019, 0.31, 21.909], [5.266, 3.073, 23.681], [8.767, 3.07, 23.69], [1.766, 9.699, 22.198], [1.763, 8.326, 23.67], [0.016, 8.286, 21.717], [7.017, 7.032, 23.306], [0.016, 0.313, 21.912], [8.766, 4.442, 22.215], [7.026, 3.033, 21.728], [5.263, 8.328, 23.676], [8.944, 0.036, 16.739], [3.517, 8.287, 21.718], [10.155, 1.807, 15.046], [1.806, 6.324, 17.57], [0.163, 5.439, 16.189], [1.389, 0.275, 16.641], [5.456, 0.762, 17.362], [5.352, 4.974, 16.342], [7.021, 8.282, 21.72], [3.516, 5.559, 21.921], [0.191, 9.535, 18.279], [3.52, 0.313, 21.914], [5.266, 4.447, 22.212], [1.768, 3.073, 23.682], [1.24, 8.081, 16.51], [8.96, 4.263, 20.12], [7.043, 1.911, 18.045], [0.015, 7.034, 23.304], [7.194, 6.972, 18.013], [3.6, 8.411, 19.496], [8.765, 0.626, 23.728], [8.709, 8.898, 19.973], [7.018, 5.559, 21.92], [1.764, 4.446, 22.21], [3.518, 3.035, 21.724], [1.701, 0.105, 18.605], [9.108, 7.883, 16.303], [6.699, 0.29, 14.207], [6.549, 9.015, 14.459], [0.972, 2.033, 16.318], [6.434, 4.133, 15.124], [7.087, 3.976, 13.493], [3.688, 4.123, 16.284], [10.216, 2.612, 17.522], [2.403, 2.937, 16.429], [-0.08, 9.796, 14.603], [2.669, 8.744, 14.284], [1.77, 9.521, 20.103], [7.34, 7.477, 13.95], [7.458, 6.224, 15.246], [0.817, 8.48, 12.255], [8.289, 0.535, 13.638], [6.415, 6.8, 12.528], [10.158, 9.297, 16.384], [3.354, 10.303, 9.994], [6.798, 2.104, 11.763], [4.058, 0.505, 15.719], [1.713, 1.725, 19.291]]}, "run_times": ["melt and quench of 2 cells with the learned potential PET-MAD, 64 runs (167 atoms): 2,477 to 5,431 s each on 4 vCPUs (AMD EPYC, Intel Xeon).", "r²SCAN relaxation, 128 runs (167 atoms): 90 to 1,024 s each on 16 vCPUs (AMD EPYC, Intel Xeon).", "HSE06 single point, 4 runs (167 atoms): 403 to 511 s each on 16 vCPUs (AMD EPYC)."]}